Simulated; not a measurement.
{"formula": "BiCu2S3", "space_group": "Fdd2", "property": "electric field gradients and quadrupole couplings", "method": {"name": "r²SCAN", "program": "dft", "known_error": "In our tests on 74 crystals, 83 quadrupole couplings of various elements lay typically 10% from the measured ones, and within 25% four times in five, though small ones can be far off."}, "notes": ["The gradients are for atoms at rest. Vzz is the tensor's principal value of largest size. A coupling is the size of eQVzz/h, for the isotope's tabulated quadrupole moment Q (Stone, IAEA, INDC(NDS)-0833, 2021, and for Bi arXiv:2503.19488). A site's number counts its element's sites in the structure's order. The gradients are calculated with harder PAW data than usual, which can change the gradients at elements other than Bi by about a tenth.", "Spin–orbit coupling is left out, which can move the gradients at and beside Bi. In our tests it moved some heavy elements' by next to nothing, and Bi's in Bi₂Se₃ by over half."], "caution": "Some of these results are doubtful; see the notes after them.", "structure": {"cell": {"a": 7.439, "b": 25.914, "c": 10.384}, "sites": [["Bi", "16b", 0.0302, 0.1762, 0], ["Cu", "8a", 0, 0, 0.4637], ["Cu", "8a", 0, 0, 0.9767], ["Cu", "16b", 0.002, 0.3411, 0.9723], ["S", "16b", 0.0064, 0.2707, 0.1041], ["S", "16b", 0.0015, 0.4278, 0.6017], ["S", "16b", 0.0269, 0.0796, 0.5689]], "relaxed_in": "r²SCAN", "starting_structure": "a calculated one from the Alexandria database"}, "values": {"sites": {"Bi": {"Vzz_1e21_V_per_m2": -14.5, "asymmetry": 0.65, "Vzz_axis": "at 34° to its shortest bond (to S)", "isotope": "209Bi", "quadrupole_coupling_size_MHz": 148, "highest_NQR_line_MHz": 23.8}, "Cu1": {"Vzz_1e21_V_per_m2": 0.82, "asymmetry": 0.62, "isotope": "63Cu", "quadrupole_coupling_size_MHz": 4.38, "highest_NQR_line_MHz": 2.32}, "Cu2": {"Vzz_1e21_V_per_m2": 1.72, "asymmetry": 0.16, "isotope": "63Cu", "quadrupole_coupling_size_MHz": 9.16, "highest_NQR_line_MHz": 4.6}, "Cu3": {"Vzz_1e21_V_per_m2": -2.62, "asymmetry": 0.11, "isotope": "63Cu", "quadrupole_coupling_size_MHz": 13.9, "highest_NQR_line_MHz": 6.97}, "S1": {"Vzz_1e21_V_per_m2": -1.35, "asymmetry": 0.82, "isotope": "33S", "quadrupole_coupling_size_MHz": 2.26, "highest_NQR_line_MHz": 1.25}, "S2": {"Vzz_1e21_V_per_m2": 7.97, "asymmetry": 0.54, "isotope": "33S", "quadrupole_coupling_size_MHz": 13.4, "highest_NQR_line_MHz": 7.0}, "S3": {"Vzz_1e21_V_per_m2": 5.92, "asymmetry": 0.66, "isotope": "33S", "quadrupole_coupling_size_MHz": 9.94, "highest_NQR_line_MHz": 5.32}}}, "ground_state": {"method": "r²SCAN", "program": "dft", "energy_above_hull_meV_per_atom": 62, "magnetic_order": "none"}, "notes_on_the_results": {"notes": ["By Löwdin's projections, Bi's p orbital along the axis of Vzz holds 0.80 electrons, and the two across it 0.74 each on average. These counts move charge from anions to cations, so they compare only between sites with like neighbours, and to about 0.03 electron. In our tests an imbalance of under 0.2 electron followed the gradient poorly.", "At Cu1, Cu2, Cu3, S1, S2 and S3, a coarser mesh of k-points may change the gradient by up to a quarter, or by 0.04 × 10²¹ V/m² where it is small.", "Where the asymmetry is near 1, Vzz's sign and axis say little."]}, "run_times": {"this_property": ["r²SCAN single point with electric field gradients, 2 runs (24 atoms, 800 eV cutoff): 2.6 min (189 k-points) and 4.9 min (400 k-points) on 16 vCPUs (AMD EPYC).", "r²SCAN single point (24 atoms, 189 k-points): 54 s on 16 vCPUs (AMD EPYC).", "Together these used 2.2 vCPU-hours."]}}